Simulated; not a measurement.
{"formula": "Y2CoAu", "space_group": "P4/mmm", "property": "Mössbauer parameters", "of": {"nucleus": "197Au"}, "method": {"name": "r²SCAN", "program": "dft", "known_error": "Those of linear gold(I) were 11 to 38% too small, and those of square-planar gold(III) up to 1.9 mm/s off, most of all where the measured one is near zero. These runs use the DFT code's usual PAW data, as the ground state did."}, "notes": ["The hyperfine field rests on the calculated magnetic order, leaves out its orbital and dipolar parts, which can be as large, and isn't given as a value. It has hardly been tested at this nucleus, and may be several times off.", "Spin–orbit coupling is left out, which can move the gradients at and beside Au. In our tests it moved some heavy elements' by next to nothing, and Bi's in Bi₂Se₃ by over half.", "The gradients are those of the magnetic state, whose order, uneven filling of the orbitals or slight distortion can give a site a gradient or an asymmetry that the structure's symmetry forbids.", "The line was fitted to shifts from −1.47 to +2.45 mm/s, so one outside that range may be further off.", "The remaining notes are on the crystal's structure and ground state.", "r²SCAN puts the magnetic metals Cr, Fe and Co too low in energy beside many of their compounds, so one that has been made can seem unstable, most of all where that element is among its competing phases.", "r²SCAN can give a metal moments that are too large, or that the real one lacks, and can choose the wrong order."], "caution": "The crystal's structure or ground state is in some doubt; see the notes after the results.", "values": {"sites": {"Au": {"isomer_shift_mm_per_s": null, "quadrupole_splitting_mm_per_s": -2.05, "Vzz_1e21_V_per_m2": -19.3, "asymmetry": 0, "Vzz_axis": "along c", "contact_hyperfine_field_T": null}}}, "structure": {"cell": {"a": 3.474, "c": 7.074}, "sites": [["Y", "2g", 0, 0, 0.2353], ["Co", "1c", 0.5, 0.5, 0], ["Au", "1d", 0.5, 0.5, 0.5]], "relaxed_in": "r²SCAN", "starting_structure": "a calculated one from the Alexandria database"}, "ground_state": {"method": "r²SCAN", "program": "dft", "energy_above_hull_meV_per_atom": 35, "magnetic_order": "antiferromagnetic"}, "notes_on_the_results": {"notes": ["The parameters are for atoms at rest. Velocities are for the γ ray of 77.3 keV. The splitting has the sign of eQVzz, for the ground level's tabulated quadrupole moment Q of +547 mb (Stone, IAEA, INDC(NDS)-0833, 2021).", "At Au the isomer shift comes out as +6.18 mm/s.", "At Au the calculation gives a contact hyperfine field of zero.", "By Löwdin's projections in the DFT code, Au's d orbitals hold 9.60 electrons, and dxy + dx²−y² − (dxz + dyz)/2 − dz² is +0.02, with z along the axis of Vzz. These counts move charge from anions to cations, so they compare only between sites with like neighbours, and to about 0.03 electron. A positive imbalance makes Vzz more positive, but uneven p orbitals, which aren't counted, often outweigh it.", "The isomer shift is against a source in Pt, from the density at the nucleus by a straight line that is fitted to the measured shifts of 12 sites. It misses those by nearly a fifth of their range, so the shift isn't given as a value.", "The remaining notes are on the crystal's structure and ground state.", "Against the structure on which the magnetic orders were first compared, the lowest one's relaxation strains the crystal by up to 1.9%."]}, "run_times": {"this_property": ["r²SCAN single point with electric field gradients (8 atoms, 2,312 k-points, spin-polarised): 77 s on 16 vCPUs (Intel Xeon).", "r²SCAN single point with electric field gradients on a coarser k-mesh as a check (8 atoms, 1,176 k-points, spin-polarised): 2.9 min on 4 vCPUs (Intel Xeon).", "r²SCAN single point (8 atoms, 1,200 k-points, spin-polarised): 29 s on 16 vCPUs (AMD EPYC).", "Together these used 40 vCPU-minutes."]}}